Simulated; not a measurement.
{"formula": "CsBa2Co2F11", "space_group": "I-4m2", "property": "Bader charges", "method": {"name": "r²SCAN+U (U = 2.3 eV on Co), with Bader's analysis of the density", "program": "our DFT code", "known_error": "In our tests on over 100 crystals, our DFT code's and VASP's mean charges of an element differed by 0.01 e in the median, and by about 0.3 e at most, in perchlorates, where our DFT code's match a calculation with all the electrons."}, "notes": ["A Bader charge is not an oxidation state: in a salt it's usually smaller, and in an alloy it also counts how the atoms share the space.", "Our own script averages the atoms' charges, and gives any maximum of the density on a bond between two like atoms of a non-metal or metalloid to those atoms.", "The remaining notes are on the crystal's structure and ground state.", "In our tests on five chlorides and bromides, the gap in r²SCAN with a U was up to 1.5 eV too narrow. We have tested no fluoride, whose gap may be several eV too narrow.", "r²SCAN+U can choose the wrong magnetic order, or give one to a crystal that really has none.", "With a U, an order of the d orbitals can distort a crystal far more than it really does."], "values": {"mean_charges_e": {"Cs": 0.95, "Ba": 1.75, "Co": 1.97, "F": -0.76}, "mean_basin_volumes_Å3": {"Cs": 36.4, "Ba": 22.8, "Co": 7.2, "F": 14.9}}, "structure": {"cell": {"a": 5.939, "c": 15.53}, "sites": [["Cs", "2a", 0, 0, 0], ["Ba", "2c", 0, 0.5, 0.25], ["Ba", "2d", 0, 0.5, 0.75], ["Co", "4e", 0, 0, 0.3762], ["F", "2b", 0, 0, 0.5], ["F", "4e", 0, 0, 0.2498], ["F", "16j", 0.2232, 0.2278, 0.3665]], "relaxed_in": "r²SCAN+U (U = 2.3 eV on Co)", "starting_structure": "a calculated one, made by putting other elements into a structure from the Materials Project or the Crystallography Open Database and relaxing it with the learned potential PET-OMat"}, "ground_state": {"method": "r²SCAN+U", "program": "our DFT code", "energy_above_hull_meV_per_atom": 0, "magnetic_order": "antiferromagnetic"}, "notes_on_the_results": {"notes": ["The basins leave out 5% of the cell, where the density is under 0.001 electrons per bohr³.", "The remaining notes are on the crystal's structure and ground state.", "The crystal's structure is within 0.1 Å of space group I4/mmm.", "The crystal's relaxation began in space group I4/mmm with 16 atoms in the primitive cell, and didn't keep that symmetry."]}, "run_times": {"this_property": ["Our DFT code, r²SCAN+U single point with Bader charges (16 atoms, 147 k-points, spin-polarised): 48 s on 16 vCPUs (Intel Xeon)."]}}